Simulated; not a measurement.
{"formula": "LuWO4Cl", "space_group": "P-1", "property": "surface energy and band edges", "of": {"face": "(0 1 0)", "termination": "Cl, with O at 0.97 Å beneath it as cut"}, "method": {"name": "r²SCAN on a slab, with HSE06 for the band edges that are marked so", "program": "dft", "known_error": "In our tests on ten faces, ionisation energies were on average 0.4 eV off in HSE06 and 0.8 in r²SCAN, and up to 1.1 and 1.7 too low (MgO), and seven faces' affinities 0.3 and 0.4 eV off on average, and up to 0.9 and 1.2; the surface energy is untested."}, "notes": ["The band edges are the crystal's own, and leave out the face's states in the gap.", "The cut isn't flat, but goes round some atoms.", "The cut breaks 5.1 Lu–Cl (2.70 Å) and 5.1 Lu–O (2.24 Å) bonds per nm², for the two new faces together.", "The slab is bare and stoichiometric. A learned potential (PET-OMat) chose its cut and starting positions, from which r²SCAN relaxed it, with its middle held. A reconstruction may have been missed.", "The values leave out spin–orbit coupling.", "The remaining notes are on the crystal's structure and ground state.", "In a wide-gap oxide of Ti, V, Nb, Ta, Mo or W, the gap in r²SCAN is typically 0 to 15% below the measured edge of absorption, by our tests."], "caution": "Some of these results are doubtful; see the notes after them.", "values": {"surface_energy_J_per_m2": null, "ionisation_energy_eV": 8.47, "electron_affinity_eV": 4.6, "ionisation_energy_hse06_eV": 9.1, "electron_affinity_hse06_eV": 4.31, "gap_at_face_eV": 3.73, "filled_surface_states_above_valence_top_eV": 0.14, "tensile_surface_stress_averaged_over_directions_N_per_m": 0.4, "outer_atoms_move_out_from_slab_middle_A": {"Cl": 0.19}}, "structure": {"cell": {"a": 5.891, "b": 6.51, "c": 6.862, "alpha": 73.56, "beta": 76.96, "gamma": 70.64}, "sites": [["Lu", "2i", 0.2422, 0.2008, 0.3679], ["W", "2i", 0.3814, 0.3561, 0.7644], ["O", "2i", 0.0909, 0.5218, 0.701], ["O", "2i", 0.3594, 0.252, 0.0319], ["O", "2i", 0.4182, 0.4749, 0.3116], ["O", "2i", 0.4746, 0.1294, 0.6313], ["Cl", "2i", -0.0015, 0.0329, 0.7293]], "relaxed_in": "r²SCAN", "starting_structure": "a calculated one from the Materials Project", "slab": {"atoms": 42, "thickness_A": 17.9, "surface_cell": {"a": 5.89, "b": 6.86, "gamma": 103.0}}}, "ground_state": {"method": "r²SCAN", "program": "dft", "energy_above_hull_meV_per_atom": 0, "magnetic_order": "none"}, "notes_on_the_results": {"notes": ["Relaxed in a learned potential, the crystal would itself distort in this face's cell. That may have lowered the surface energy by up to 0.39 J/m², so it isn't given as a value. The slab's free planes may have distorted too, so its other values are less sure.", "Relaxing moves Cl atoms by up to 1.2 Å, so the values are of a face that has rearranged, and may no longer end as it was cut."]}, "run_times": {"this_property": ["The learned potential PET-OMat, first guess at the structure, which DFT may not use (14 atoms): 13 s on 4 vCPUs (AMD EPYC).", "The learned potential PET-OMat, screening and relaxations of candidate slabs, 3 runs (at most 128 atoms): from 96 s (1 face) to 7.6 min (14 faces) on 16 vCPUs (AMD EPYC), summing to 11 min.", "r²SCAN relaxation in a fixed cell, 6 runs (9 k-points, cell with vacuum): from 24 s (28 atoms, 8 steps) to 40 s (42 atoms, 9 steps) on 16 vCPUs (AMD EPYC), summing to 2.9 min.", "r²SCAN single point, 6 runs (cell with vacuum): from 15 s (28 atoms, 12 k-points) to 31 s (70 atoms, 9 k-points) on 16 vCPUs (AMD EPYC), summing to 2.0 min.", "r²SCAN single point, 6 runs: from 20 s (14 atoms, 54 k-points) to 34 s (42 atoms, 4 k-points, cell with vacuum) on 4 vCPUs (AMD EPYC), summing to 2.5 min.", "r²SCAN single point with band energies, 3 runs (cell with vacuum): from 32 s (42 atoms, 12 k-points, bands at 29 k-points) to 67 s (70 atoms, 9 k-points, bands at 20 k-points) on 16 vCPUs (AMD EPYC), summing to 2.3 min.", "r²SCAN single point with band energies, 2 runs (14 atoms, bands at 1 k-point): 11 s (24 k-points) and 12 s (36 k-points) on 4 vCPUs (AMD EPYC).", "HSE06 single point with band energies (14 atoms, 24 k-points, bands at 7 k-points): 15 s on 16 vCPUs (AMD EPYC).", "HSE06 single point, 3 runs (cell with vacuum): from 42 s (28 atoms, 6 k-points) to 55 s (42 atoms, 4 k-points) on 16 vCPUs (AMD EPYC), summing to 2.4 min.", "Together these used 5.8 vCPU-hours.", "These runs were for 3 cuts of its faces together."]}}